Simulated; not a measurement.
{"formula": "ScGe3Te6", "space_group": "P2_1/m", "property": "Bader charges", "method": {"name": "r²SCAN+rVV10, with Bader's analysis of the density", "program": "our DFT code", "known_error": "In our tests on over 100 crystals, our DFT code's and VASP's mean charges of an element differed by 0.01 e in the median, and by about 0.3 e at most, in perchlorates, where our DFT code's match a calculation with all the electrons."}, "notes": ["Sites are numbered by element in the order of the structure's list, and are given only where an element's atoms differ by 0.05 e or more.", "A Bader charge is not an oxidation state: in a salt it's usually smaller, and in an alloy it also counts how the atoms share the space.", "Our own script averages the atoms' charges, and gives any maximum of the density on a bond between two like atoms of a non-metal or metalloid to those atoms.", "Electrons between the atoms, as in an electride, count as an atom's unless the density has a maximum there.", "The values leave out spin–orbit coupling."], "caution": "The crystal's structure or ground state is in some doubt; see the notes after the results.", "values": {"mean_charges_e": {"Sc": 1.64, "Ge": 0.39, "Te": -0.47}, "charges_of_unlike_sites_e": {"Te1": -0.32, "Te2": -0.31, "Te3": -0.26, "Te4": -0.59, "Te5": -0.71, "Te6": -0.63}, "mean_basin_volumes_Å3": {"Sc": 12.2, "Ge": 21.4, "Te": 35.9}}, "structure": {"cell": {"a": 12.846, "b": 3.995, "c": 12.284, "beta": 112.19}, "sites": [["Sc", "2e", 0.2076, 0.25, 0.0418], ["Ge", "2e", 0.361, 0.25, 0.4992], ["Ge", "2e", 0.6856, 0.25, 0.1951], ["Ge", "2e", 0.9083, 0.25, 0.7068], ["Te", "2e", 0.1409, 0.25, 0.4631], ["Te", "2e", 0.1693, 0.25, 0.7704], ["Te", "2e", 0.5652, 0.25, 0.332], ["Te", "2e", 0.619, 0.25, 0.9658], ["Te", "2e", 0.7267, 0.25, 0.7612], ["Te", "2e", 0.9798, 0.25, 0.0976]], "relaxed_in": "r²SCAN+rVV10", "starting_structure": "a calculated one from the Alexandria database"}, "ground_state": {"method": "r²SCAN+rVV10", "program": "our DFT code", "energy_above_hull_meV_per_atom": 87, "magnetic_order": "none"}, "notes_on_the_results": {"notes": ["The remaining notes are on the crystal's structure and ground state.", "The crystal's relaxation moved far from the starting structure."]}, "run_times": {"this_property": ["Our DFT code, r²SCAN+rVV10 single point with Bader charges (20 atoms, 144 k-points): 49 s on 16 vCPUs (AMD EPYC)."]}}